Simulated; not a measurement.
{"formula": "InP", "space_group": "F-43m", "property": "a dopant's or impurity's charge states, levels and formation energy", "of": {"defect": "Cl on P's site"}, "series": ["Guests on P's site in InP (F-43m)", "Cl on P's site in different crystals"], "results": {"r²SCAN+rVV10": {"method": {"name": "r²SCAN+rVV10 supercell at one k-point, searched from several starting structures in PBEsol, corrected for its size, and set against HSE06's band edges, with the energies of the states that are stable or nearly so from a larger supercell of 128 atoms at four k-points", "program": "VASP 6.6.1 for the supercells and the alignment of the band edges, and our DFT code for the host's permittivities, gap in HSE06 and competing phases, with our own scripts for the search, the relaxations and the size correction", "known_error": "As it's run here, against 16 measured levels of s and p elements on a site (12 in Si or Ge), this method was 0.09 eV off on average, or 7% of the gap (34% at worst), where guessing mid-gap is 31% off. That passed our mark. It gave no value for 2 more. The tests of the method as it's run here weren't blind: the calculation, and our rules for which values count, were refined after results on those cases had been seen, though nothing was fitted to them. Formation energies were checked only for 8 interstitial 3d metals in Si, and were 0.43 eV (16%) from measured ones on average, and mostly too low.", "formation_energies": "They are VASP's, all lowered by 0.04 eV, which is our DFT code's difference from it on single points at a charge of +2, each with its own elements. That is because VASP's PAW files here are lighter."}, "values": {"host_band_gap_in_HSE06_eV": 1.42, "stable_charges": [2, 0], "further_charges_may_be_stable": true, "transition_levels": [{"charges": "+2/0", "above_valence_band_eV": 1.24, "below_conduction_band_eV": 0.18}], "formation_energy_with_fermi_level_at_valence_band_top_eV": {"+2": -0.48, "0": 2.0, "-1": 4.05}, "formation_energy_with_fermi_level_in_mid_gap_eV": 0.94, "growth_for_these_energies": {"favours_the_defect": "most", "chemical_potentials_from_elements_at_0_K_eV": {"Cl": -2.02, "P": -0.71}, "in_equilibrium_with": ["elemental In", "solid In₇Cl₉ from the Materials Project"]}}, "bader_charges": {"method": "Bader's partition of r²SCAN+rVV10's density in our DFT code, on VASP's structures and spins, in units of e. They are usually much smaller than formal charges.", "by_the_cell's_charge": {"+2": {"guest": -0.69, "atom_that_it_replaces": -0.97, "nearest_neighbours": [{"element": "In", "count": 4, "mean_charge": 1.03, "in_the_perfect_crystal": 0.97}]}, "0": {"guest": -0.73, "atom_that_it_replaces": -0.97, "nearest_neighbours": [{"element": "In", "count": 4, "mean_charge": 0.89, "in_the_perfect_crystal": 0.97}]}}}, "second_code": {"method": "Our DFT code repeated the stable states in r²SCAN+rVV10 as single points on VASP's structures and spins, with its own PAW files and its own energies of the elements. It then searched each for a lower electronic state, with the spin free and the atoms held. The structures, the band edges, any change in a larger supercell and any hydrogen-like estimate are taken from the first calculation, so those aren't checked.", "levels_above_valence_band": {"(+2/0)": {"VASP_eV": 1.24, "dft_eV": 1.24, "difference_as_percent_of_the_gap": 0.3}}, "formation_energy_from_the_elements_in_mid_gap": {"VASP_eV": -0.33, "dft_eV": -0.37, "difference_as_percent": -11.7}, "search_by_charge": {"+2": "It found no state more than 0.05 eV lower.", "0": "It found no state more than 0.05 eV lower."}}, "g0w0": {"method": "Our DFT code ran G₀W₀ from r²SCAN, without spin–orbit coupling, on the host's own cell, with a k-mesh of 4×4×4, and on the defect's closed shells, with the supercell's 54 sites and one k-point. A closed shell's quasiparticle gives the level with the atoms held, and our own code corrects that for the cell's size, taking its charge as a point. VASP's energy of the relaxation that follows is added where an electron leaves, and subtracted where one arrives. A level that takes several electrons at once is the mean of its steps. These levels weren't converged in the cell's size or checked against measurements, and a d or f level can depend strongly on the functional from which G₀W₀ starts.", "host's_gap_eV": 1.41, "levels": {"(+2/0)": {"r²SCAN+rVV10's_level_as_percent_of_HSE06's_gap": 87, "G₀W₀'s_level_above_its_valence_band_eV": 1.28, "as_percent_of_its_gap": 91, "steps": [{"from_charge": 2, "to_charge": 1, "G₀W₀'s_level_with_the_atoms_held_eV": 1.64, "r²SCAN+rVV10's_relaxation_energy_eV": 0.15, "change_in_a_larger_supercell_eV": 0.08}, {"from_charge": 0, "to_charge": 1, "G₀W₀'s_level_with_the_atoms_held_eV": 0.28, "r²SCAN+rVV10's_relaxation_energy_eV": 0.77, "change_in_a_larger_supercell_eV": -0.06}]}}}}, "HSE06": {"method": {"name": "HSE06 supercell at one k-point, with the atoms relaxed from where r²SCAN+rVV10 left them after a search in PBEsol, and corrected for its size, with r²SCAN+rVV10's changes of energy in a larger supercell of 128 atoms at four k-points", "program": "Our DFT code, after the semilocal runs in VASP 6.6.1, with our own scripts for the search, the relaxations and the size correction", "known_error": "As it's run here, against 18 measured levels of s and p elements on a site (13 in Si or Ge), this method was 0.08 eV off on average, or 9% of the gap (36% at worst), and mostly too high, where guessing mid-gap is 32% off. That passed our mark. The tests of the method as it's run here weren't blind: the calculation, and our rules for which values count, were refined after results on those cases had been seen, though nothing was fitted to them."}, "values": {"host_band_gap_eV": 1.41, "stable_charges": [2, 0], "further_charges_may_be_stable": true, "transition_levels": [{"charges": "+2/0", "above_valence_band_eV": 1.34, "below_conduction_band_eV": 0.08}]}}, "DD-RSH-CAM": {"method": {"name": "DD-RSH-CAM supercell at one k-point, with the atoms relaxed from where r²SCAN+rVV10 left them after a search in PBEsol, and corrected for its size, with r²SCAN+rVV10's changes of energy in a larger supercell of 128 atoms at four k-points", "program": "Our DFT code, after the semilocal runs in VASP 6.6.1, with our own scripts for the search, the relaxations and the size correction", "known_error": "As it's run here, against 16 measured levels of s and p elements on a site (13 in Si or Ge), this method was 0.10 eV off on average, or 10% of the gap (42% at worst), and mostly too high, where guessing mid-gap is 31% off. That passed our mark. It gave no value for 2 more. The tests of the method as it's run here weren't blind: the calculation, and our rules for which values count, were refined after results on those cases had been seen, though nothing was fitted to them."}, "values": {"host_band_gap_eV": 1.45, "stable_charges": [2, 0], "further_charges_may_be_stable": true, "transition_levels": [{"charges": "+2/0", "above_valence_band_eV": 1.35, "below_conduction_band_eV": 0.1}]}}}, "formation_energy_from_the_elements_in_mid_gap": {"about": "The guest comes from its element at 0 K, and any atom that it replaces returns to its own, so no compound limits their chemical potentials. The Fermi level is in the middle of HSE06's gap, and each method has its own lowest charge there. The elements have r²SCAN's structures and magnetic orders in each method, but for weak moments and moves worth under 0.05 eV, and any change that r²SCAN found in a larger supercell is added in each. Unless it's noted otherwise, the r²SCAN and rev-vdW-DF2 values are VASP's, shifted by our DFT code's difference from it on single points in r²SCAN. The HSE06 value comes from the same code and supercells as its levels, with no dispersion forces. The rev-vdW-DF2 value comes from single points in VASP on r²SCAN's structures and spins, at each charge within 0.5 eV of the lowest in r²SCAN. HSE06's and rev-vdW-DF2's formation energies haven't been checked against measurements.", "r²SCAN+rVV10": {"program": "VASP, shifted towards our DFT code", "charge": 2, "energy_eV": -0.37}, "HSE06": {"program": "our DFT code", "charge": 2, "energy_eV": -0.15, "by_charge_with_fermi_level_at_valence_band_top_eV": {"+2": -1.56, "0": 1.11}}, "rev-vdW-DF2": {"program": "VASP, shifted towards our DFT code", "charge": 2, "energy_eV": -0.29}, "agreement": {"on_the_sign": "they agree", "spread_eV": 0.22, "spread_as_percent_of_the_mean_size": 81}}, "explaining_quantities": {"about": "These are for the first supercell, and the charges that came out stable, except those whose energy is only an estimate. Each functional relaxes from the last one's structure, and stops once it's predicted to gain under 8 meV more (16 in r²SCAN, after its first step), so distances may be a few hundredths of an Å off its own minimum, or still the last one's. One k-point can split bonds that should be equal, by as much as 6% for a soft centre in a narrow gap, and so a splitting of that size doesn't show a real distortion. A guest's move off its site may be false too. Orbitals are Kohn–Sham ones at the supercell's one k-point, which misses the band edges, and count from that functional's own valence-band top with no correction for the cell's charge, so they aren't transition levels. The nearest atoms needn't all be bonded.", "host_band_edges_on_r²SCAN+rVV10's_structure_with_the_mean_potentials_aligned": {"r²SCAN+rVV10": {"valence_band_top_eV": 0.0, "conduction_band_bottom_eV": 1.06}, "HSE06": {"valence_band_top_eV": -0.24, "conduction_band_bottom_eV": 1.18}}, "host_static_permittivity_in_r²SCAN_principal_values": [12.5, 12.5, 12.5], "r²SCAN+rVV10": {"moments_and_shares": "within VASP's atomic spheres", "nearest_atoms_of_the_replaced_atom_Å": {"In": [2.55, 2.55, 2.55, 2.55]}, "by_charge": {"+2": {"nearest_atoms_Å": {"In": [2.81, 2.81, 2.9, 2.92]}, "guest_off_its_site_Å": 0.05, "largest_move_of_a_host_atom_Å": 0.33, "the_cell's_moment_μB": 0, "highest_filled_orbital": {"eV": -0.22, "percent_on_the_guest": 0}, "lowest_empty_orbital": {"eV": 1.59, "percent_on_the_guest": 9}}, "0": {"nearest_atoms_Å": {"In": [2.57, 2.57, 3.11, 3.11]}, "guest_off_its_site_Å": 1.14, "largest_move_of_a_host_atom_Å": 0.56, "the_cell's_moment_μB": 0, "highest_filled_orbital": {"eV": 0.27, "percent_on_the_guest": 12}, "lowest_empty_orbital": {"eV": 2.01, "percent_on_the_guest": 0}}}}, "HSE06": {"moments_and_shares": "Hirshfeld's and Voronoi's, in our DFT code", "nearest_atoms_of_the_replaced_atom_Å": {"In": [2.55, 2.55, 2.55, 2.55]}, "by_charge": {"+2": {"no_atom_moved_in_this_functional": true, "nearest_atoms_Å": {"In": [2.81, 2.81, 2.9, 2.92]}, "guest_off_its_site_Å": 0.05, "largest_move_of_a_host_atom_Å": 0.33, "the_cell's_moment_μB": 0, "highest_filled_orbital": {"eV": -0.28, "percent_on_the_guest": 0}, "lowest_empty_orbital": {"eV": 2.05, "percent_on_the_guest": 11}}, "0": {"nearest_atoms_Å": {"In": [2.56, 2.56, 3.12, 3.12]}, "guest_off_its_site_Å": 1.14, "largest_move_of_a_host_atom_Å": 0.57, "the_cell's_moment_μB": 0, "highest_filled_orbital": {"eV": 0.27, "percent_on_the_guest": 9}, "lowest_empty_orbital": {"eV": 2.46, "percent_on_the_guest": 0}}}}, "DD-RSH-CAM": {"moments_and_shares": "Hirshfeld's and Voronoi's, in our DFT code", "nearest_atoms_of_the_replaced_atom_Å": {"In": [2.55, 2.55, 2.55, 2.55]}, "by_charge": {"+2": {"no_atom_moved_in_this_functional": true, "nearest_atoms_Å": {"In": [2.81, 2.81, 2.9, 2.92]}, "guest_off_its_site_Å": 0.05, "largest_move_of_a_host_atom_Å": 0.33, "the_cell's_moment_μB": 0, "highest_filled_orbital": {"eV": -0.27, "percent_on_the_guest": 0}, "lowest_empty_orbital": {"eV": 2.13, "percent_on_the_guest": 11}}, "0": {"nearest_atoms_Å": {"In": [2.55, 2.56, 3.11, 3.11]}, "guest_off_its_site_Å": 1.14, "largest_move_of_a_host_atom_Å": 0.57, "the_cell's_moment_μB": 0, "highest_filled_orbital": {"eV": 0.28, "percent_on_the_guest": 9}, "lowest_empty_orbital": {"eV": 2.54, "percent_on_the_guest": 0}}}}}, "structure": {"host": {"relaxed_in": "r²SCAN+rVV10", "relaxed_by": "our DFT code", "cell": {"a": 5.886}, "sites": [["In", "4a", 0, 0, 0], ["P", "4c", 0.25, 0.25, 0.25]], "starting_structure": "a measured one from the Crystallography Open Database"}, "defect_in_r²SCAN+rVV10": {"supercell_vectors_Å": [[-8.829, 0.0, 8.829], [0.0, 8.829, 8.829], [-8.829, 8.829, 0.0]], "the_16_nearest_atoms_from_the_guest_by_charge_Å": {"+2": [["In", -1.65, -1.57, -1.64], ["In", 1.64, -1.58, 1.65], ["In", 1.64, 1.72, -1.66], ["In", -1.67, 1.73, 1.66], ["P", 2.94, -2.9, -0.03], ["P", 0.03, -2.9, -2.95], ["P", -2.96, -2.9, 0.03], ["P", -0.04, -2.9, 2.96], ["P", 2.94, 0.02, -2.95], ["P", 2.95, 0.09, 2.96], ["P", -2.96, 0.02, 2.96], ["P", -2.97, 0.09, -2.96], ["P", 2.95, 3.01, 0.04], ["P", 0.03, 3.01, 2.96], ["P", -0.05, 3.01, -2.96], ["P", -2.97, 3.01, -0.04]], "0": [["In", 1.75, -0.71, 1.75], ["In", -1.75, -0.71, -1.75], ["In", 1.08, 2.71, -1.07], ["In", -1.08, 2.71, 1.09], ["P", 0.01, -1.92, -3.04], ["P", -3.04, -1.92, 0.02], ["P", 3.05, -1.92, 0.0], ["P", -0.01, -1.92, 3.05], ["In", 1.46, -3.3, -1.46], ["In", -1.46, -3.3, 1.47], ["P", 2.76, 1.27, -2.76], ["P", -2.76, 1.27, 2.77], ["P", 2.93, 1.15, 2.94], ["P", -2.94, 1.15, -2.94], ["In", 1.46, -0.25, -4.34], ["In", 4.34, -0.25, -1.47]]}}}, "notes": {"on all the methods": ["Charges from +2 to −2 were calculated, in a supercell of 54 atoms whose images lie 12.5 Å apart. There, at one mean-value k-point, away from Γ, VASP relaxed 49 defect structures with PBEsol, and then, with r²SCAN+rVV10, the best at each charge that the defect held. A relaxation stops, often at its first step in the second functional, once it is predicted to gain under 4 meV more in the first or 8 meV in the second (16 after its first step), and that gain is counted. One that runs out of steps may have up to 50 meV left. The size correction (after Kumagai and Oba) uses a static permittivity of 12.5. Of the structures in PBEsol, 20 began from random distortions, at charges of +2, +1 and 0. Where PBEsol left other forms near the best there, the lowest few were relaxed in r²SCAN+rVV10 too. Last, eight in PBEsol began from the best structure of a nearby charge. That stage found no clearly lower state that is counted.", "Only the nearest neighbours are listed, so longer bonds may be left out.", "Every value leaves out spin–orbit coupling, which in r²SCAN+rVV10 narrows the host's gap by 0.03 eV (3%).", "The host was relaxed with its symmetry kept. On a coarser k-mesh that both codes took, VASP's gap with the supercell's PAW files differs from our DFT code's in HSE06 by −0.004 eV (−0.2%), and in DD-RSH-CAM by −0.016 eV (−1.1%).", "DD-RSH-CAM's share of exact exchange comes from the electronic permittivity in r²SCAN, and wasn't made self-consistent. Fitted to the screening in the random-phase approximation on r²SCAN's bands, its inverse range is 1.20 Å⁻¹.", "The search can still miss a lower structure. In 91 settled defects of a random sample, twelve further random starting structures at each charge that they held lowered the least energy at some Fermi level by over 0.1 eV in 11, in r²SCAN's first supercell. The median of those falls was 0.4 eV (17% of the gap), and the largest 1.9 eV. Counting unstable charges too, 27 of 424 states fell by over 0.1 eV. This record's values include no such further random structures.", "To scale any error here, 0.1 eV is 7.1% of this crystal's gap in HSE06. The tests and other runs of ours that the methods' notes cite mostly used earlier builds of the programs."], "on r²SCAN+rVV10": ["Aligned by the mean electrostatic potential, HSE06's valence-band top lies 0.24 eV below r²SCAN+rVV10's, and its conduction-band bottom 0.12 eV above r²SCAN+rVV10's, whose gap is 1.06 eV with the supercell's settings. Unless it is said below, a deep level stays put while those edges move, so its depth changes by that edge's shift.", "With r²SCAN+rVV10, VASP also relaxed the states that are stable or nearly so in a larger supercell, of 128 atoms whose images lie 16.6 Å apart, and corrected them likewise. That changed their energies by −0.01 eV at +2, +0.07 eV at +1, +0.07 eV at +1 with the electron trapped, +0.04 eV at +1 with the electron trapped in another way and +0.01 eV at 0. In that cell they and the perfect crystal were last relaxed with four k-points in place of one, which by itself changed their energies by up to 0.05 eV, except that a state with a trapped or a widely spread carrier kept one, and takes that change from a state without it. The results include those changes, while the structures are the first cell's. Any other charge takes the change of the nearest one that was repeated without a trapped carrier. Counting from the valence-band top, the first cell alone gave (+2/0) at 1.23 eV.", "The level (+2/0) takes more than one electron at once, but there the charge +1 lies 0.08 eV higher with its electron self-trapped (and its self-interaction taken out), so near that a negative U isn't shown.", "At a charge of +2, it has 4 In at 2.81 to 2.92 Å, where P had 4 In at 2.55 Å. At a charge of 0, it has 4 In at 2.57 to 3.11 Å, where P had 4 In at 2.55 Å, and lies 1.1 Å off the site.", "At a charge of −2 it or the atoms near it can rearrange, but the best such structure that was found misses being stable by 0.77 eV where it comes nearest: it has 3 In at 2.50 to 2.80 Å and 1 P at 3.04 Å, where P had 4 In at 2.55 Å (of which 1 In is now 3.44 Å away), and lies 1.6 Å off the site, and 2 In atoms have moved 0.6 to 0.8 Å off their sites.", "These further numbers aren't settled. The distortion that traps the electron costs 0.46 eV, so that its light would peak at 0.86 eV.", "With the Fermi level at the valence-band top, the formation energy is 0.85 eV at a charge of +1. By these runs that charge is never stable.", "Cl₂ is taken as no richer than at 1000 K and 1 bar, and all else is at 0 K. With the Fermi level less than 0.24 eV above the valence-band top its energy is below zero, so it would form until it had pushed the Fermi level back.", "The chemical potentials rest on energies at 0 K in r²SCAN+rVV10, by our DFT code, of the elements, the host and any competing phases, each relaxed within its symmetry and searched for lower magnetic states in small cells. Those phases were picked from lists of known and predicted crystals by earlier calculations and learned potentials' estimates, so one may have been missed. Unmeasured cells that seem to be only the host with a little of the guest weren't counted."], "on HSE06": ["Our DFT code then relaxed the perfect cell and six of the defect's structures in HSE06, on the same lattice but without dispersion forces. The perfect cell's atoms hardly moved. The valence-band top is the perfect cell's highest level, moved by HSE06's step from its k-point to the true top, and the gap of 1.4 eV is HSE06's by our DFT code.", "At each structure's end our DFT code searched for a lower electronic state, with the net spin free. The atoms were held in that search, so it can miss a state that is lower only once they have moved. For the states that count it found none more than 0.03 eV lower.", "With r²SCAN+rVV10, VASP also relaxed the states that are stable or nearly so in a larger supercell, of 128 atoms whose images lie 16.6 Å apart, and corrected them likewise. That changed their energies by −0.01 eV at +2, +0.07 eV at +1 and +0.01 eV at 0. In that cell they and the perfect crystal were last relaxed with four k-points in place of one, which by itself changed their energies by up to 0.05 eV, except that a state with a trapped or a widely spread carrier kept one, and takes that change from a state without it. HSE06 wasn't run in that cell, and its energies at those charges are given the same changes. Any other charge takes the change of the nearest one that was repeated without a trapped carrier. Where its own electron is spread and not trapped, that state takes the change of the one without it.", "As the Fermi level rises through the gap, the defect's charge goes from +2 to 0. (+2/0) lies 1.34 eV above the valence-band top and 0.08 eV below the conduction-band bottom. It takes more than one electron at once, but there the charge +1 lies 0.04 eV higher by a hydrogen-like estimate, so near that a negative U isn't shown. No negative state was found to be stable in the gap.", "Counting from the valence-band top, the study from r²SCAN+rVV10's energies, in the same gap, has (+2/0) at 1.24 eV.", "At a charge of +2, it has 4 In at 2.81 to 2.92 Å, where P had 4 In at 2.55 Å. At a charge of 0, it has 4 In at 2.56 to 3.12 Å, where P had 4 In at 2.55 Å, and lies 1.1 Å off the site.", "The defect's own relaxation in HSE06 gained 0.00 eV at +2, 0.01 eV at +1, 0.01 eV at 0, 0.01 eV at −1 and 0.01 eV at −2."], "on DD-RSH-CAM": ["Our DFT code then relaxed the perfect cell and six of the defect's structures in DD-RSH-CAM, on the same lattice but without dispersion forces. The perfect cell's atoms hardly moved. The valence-band top is the perfect cell's highest level, moved by DD-RSH-CAM's step from its k-point to the true top, and the gap of 1.5 eV is DD-RSH-CAM's by our DFT code. DD-RSH-CAM's share of exact exchange falls from 100% at short range to 10% at long range, which is the inverse of the crystal's electronic permittivity, and is half way between at 0.4 Å.", "At each structure's end our DFT code searched for a lower electronic state, with the net spin free. The atoms were held in that search, so it can miss a state that is lower only once they have moved. For the states that count it found none more than 0.03 eV lower.", "With r²SCAN+rVV10, VASP also relaxed the states that are stable or nearly so in a larger supercell, of 128 atoms whose images lie 16.6 Å apart, and corrected them likewise. That changed their energies by −0.01 eV at +2, +0.07 eV at +1 and +0.01 eV at 0. In that cell they and the perfect crystal were last relaxed with four k-points in place of one, which by itself changed their energies by up to 0.05 eV, except that a state with a trapped or a widely spread carrier kept one, and takes that change from a state without it. DD-RSH-CAM wasn't run in that cell, and its energies at those charges are given the same changes. Any other charge takes the change of the nearest one that was repeated without a trapped carrier. Where its own electron is spread and not trapped, that state takes the change of the one without it.", "As the Fermi level rises through the gap, the defect's charge goes from +2 to 0. (+2/0) lies 1.35 eV above the valence-band top and 0.10 eV below the conduction-band bottom. It takes more than one electron at once, but there the charge +1 lies 0.07 eV higher by a hydrogen-like estimate, so near that a negative U isn't shown. No negative state was found to be stable in the gap.", "Counting from the valence-band top, the study from r²SCAN+rVV10's energies, in HSE06's gap of 1.4 eV, has (+2/0) at 1.24 eV. That puts (+2/0) 0.18 eV below HSE06's conduction-band bottom.", "At a charge of +2, it has 4 In at 2.81 to 2.92 Å, where P had 4 In at 2.55 Å. At a charge of 0, it has 4 In at 2.55 to 3.11 Å, where P had 4 In at 2.55 Å, and lies 1.1 Å off the site.", "The defect's own relaxation in DD-RSH-CAM gained 0.00 eV at +2, 0.00 eV at +1, 0.01 eV at 0, 0.01 eV at −1 and 0.01 eV at −2."]}, "run_times": ["HSE06 single point, with a search for lower states, in our DFT code (54 atoms): 14 s on one H200.", "HSE06 relaxation, with a search for lower states, in our DFT code, 5 runs (54 atoms): 9 to 18 s each on one H200.", "HSE06 band edges of the host in our DFT code (2 atoms): 5 s on 16 vCPUs (AMD EPYC).", "HSE06 relaxation, with a search for lower states, in our DFT code, 2 runs (54 atoms): 591 to 1,628 s each on 8 vCPUs (Intel Xeon).", "DD-RSH-CAM single point, with a search for lower states, in our DFT code (54 atoms): 15 s on one H200.", "DD-RSH-CAM relaxation, with a search for lower states, in our DFT code, 5 runs (54 atoms): 16 to 60 s each on one H200.", "DD-RSH-CAM band edges of the host in our DFT code (2 atoms): 7 s on 16 vCPUs (AMD EPYC).", "DD-RSH-CAM relaxation, with a search for lower states, in our DFT code, 2 runs (54 atoms): 841 to 923 s each on 8 vCPUs (AMD EPYC, Intel Xeon).", "HSE06 single point of a reference in our DFT code, 2 runs (2 to 4 atoms): 5 to 16 s each on 8 vCPUs (AMD EPYC).", "r²SCAN+rVV10 single point, with a search for lower states, in our DFT code, 3 runs (54 atoms): 25 to 41 s each on 8 vCPUs (AMD EPYC).", "r²SCAN+rVV10 single point of a reference in our DFT code, 2 runs (2 to 4 atoms): 5 s each on 8 vCPUs (AMD EPYC, Intel Xeon).", "G₀W₀ of the host in our DFT code (2 atoms): 5 s on 16 vCPUs (AMD EPYC).", "G₀W₀ of a doped supercell in our DFT code, 2 runs (54 atoms): 103 to 253 s each on 16 vCPUs (Intel Xeon)."]}